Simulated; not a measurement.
{"formula": "RuSe2", "space_group": "Pa-3", "property": "self-trapping of a carrier as a small polaron", "of": {"carrier": "hole"}, "method": {"name": "r²SCAN supercell at one k-point, searched from several distortions in PBEsol, with the carrier's self-interaction avoided by taking its energy from an orbital of the distorted, neutral cell and its forces from a run with a twentieth of it", "program": "VASP 6.6.1, with our DFT code for the permittivities", "known_error": "In 34 cases in oxides and halides, of which only three were free holes, it agreed with measurement on whether a carrier traps itself."}, "caution": "Some of these results are doubtful; see the notes after them.", "values": {"trapping_energy_eV": 0.0}, "structure": {"cell": {"a": 5.971}, "sites": [["Ru", "4a", 0, 0, 0], ["Se", "8c", 0.3803, 0.3803, 0.3803]], "relaxed_in": "r²SCAN", "starting_structure": "a measured one from the Crystallography Open Database"}, "ground_state": {"method": "r²SCAN", "program": "our DFT code", "energy_above_hull_meV_per_atom": 0, "magnetic_order": "none"}, "notes_on_the_results": {"notes": ["The supercell has 48 atoms, and its images lie 10.3 Å apart. In that cell, at one mean-value k-point, away from Γ, VASP relaxed five starting distortions with PBEsol, in which none bound the hole, and then the likeliest of them with r²SCAN. In r²SCAN, at that k-point, the undistorted cell's highest filled orbital is 87% on Ru and 13% on Se, counting only what lies within spheres about the atoms.", "No self-trapped hole was found. From the likeliest starting structure it spread too far to count as localised in both functionals, even when the forces that it exerts on the atoms were artificially increased. So the trapping energy is given as 0. A large polaron, wider than the cell, isn't ruled out.", "A starting distortion around a single atom was calculated for Ru and Se. Much of the valence-band top lies on Ru.", "The remaining notes are on the crystal's structure and ground state.", "At its size, the gap in r²SCAN is typically 20 to 40% too narrow, by our tests, and can be under half the real one."]}, "run_times": {"this_property": ["Our DFT code, r²SCAN single point (12 atoms, 54 k-points): 4 s on 4 vCPUs (AMD EPYC).", "Our DFT code, r²SCAN DFPT Γ-point phonons, permittivity and Born charges with their ground state (12 atoms, 108 k-points, further k-points of its own for the field's response): 57 s on 16 vCPUs (AMD EPYC)."]}}